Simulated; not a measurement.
{"formula": "Sr2CuGe3", "space_group": "Fmmm", "property": "electron–phonon coupling and superconductivity", "method": {"name": "Harmonic phonons and their coupling to the electrons by linear response in r²SCAN, without spin–orbit coupling, and then the isotropic Eliashberg equations, with an assumed μ* of 0.13, the conventional value (arXiv:cond-mat/9604124), which we take at the phonons' root mean square energy", "program": "dft", "known_error": "In our tests on 39 superconductors it gave 0.3 to 5.5 times the measured transition temperature, and typically 1.3 times, on 20 its λ was typically 1.5 times the value inferred from experiment, and a few metals that hardly superconduct, or don't, got transitions of up to 12 K."}, "notes": ["The mesh of phonons stands for a supercell 15 Å wide. The electrons' smearing of 0.4 eV, with which the phonons were calculated, can hide a weak charge-density wave. For the sums over the Fermi surface, the phonons and their coupling were interpolated onto a much denser mesh.", "A transition temperature of zero means that none was found down to 0.1 K."], "caution": "Some of these results are doubtful; see the notes after them.", "values": {"electron_phonon_coupling_lambda": 0.13, "lambda_by_the_element_that_moves": {"Sr": 0.04, "Cu": 0.02, "Ge": 0.07}, "three_lowest_branches_share_of_lambda_percent": 13, "most_strongly_coupled_share_of_the_zone_that_gives_half_of_lambda_percent": 31, "superconducting_temperature_K": 0.0, "superconducting_temperature_at_other_mu_star_K": {"0.10": 0, "0.16": 0}, "superconducting_temperature_anisotropic_K": 0.0, "sommerfeld_coefficient_with_phonon_enhancement_mJ_per_K2_per_mol_of_formula_units": 1.9, "states_of_both_spins_at_fermi_level_per_eV_per_atom": 0.12, "plasma_energy_eV": 1.7, "root_mean_square_fermi_speed_1e6_m_per_s": 0.48, "coupling_weighted_logarithmic_mean_phonon_energy_meV": 14, "coupling_weighted_root_mean_square_phonon_energy_meV": 16, "lambda_times_mean_square_phonon_energy_meV2": 34, "phonon_energy_below_which_half_of_lambda_lies_meV": 13, "highest_phonon_energy_meV": 32}, "structure": {"cell": {"a": 8.431, "b": 9.311, "c": 14.602}, "sites": [["Sr", "8f", 0.25, 0.25, 0.25], ["Sr", "8h", 0, 0.2432, 0], ["Cu", "8i", 0, 0, 0.3334], ["Ge", "8i", 0, 0, 0.1705], ["Ge", "16n", 0.2427, 0, 0.4151]], "relaxed_in": "r²SCAN", "starting_structure": "a calculated one, made by putting other elements into a structure from the Materials Project or the Crystallography Open Database and relaxing it with the learned potential PET-OMat"}, "ground_state": {"method": "r²SCAN", "program": "dft", "energy_above_hull_meV_per_atom": 0, "magnetic_order": "none"}, "notes_on_the_results": {"notes": ["The density of states is averaged over much less than 0.1 eV, and a mean over that range differs from it.", "With an eighth of the points on the mesh for the Fermi surface, λ comes out within 1%. The full mesh's density of states is within 3% of the converged one. The phonons' own mesh wasn't refined. The phonons were calculated directly at none of the wavevectors that would double the primitive cell, so an instability there could be missed."]}, "run_times": {"this_property": ["r²SCAN single point (12 atoms, 32 k-points): 12 s on 4 vCPUs (Intel Xeon).", "r²SCAN single point (12 atoms, 360 k-points): 19 s on 16 vCPUs (Intel Xeon).", "r²SCAN relaxation (12 atoms, 147 k-points, 2 steps): 8 s on 16 vCPUs (Intel Xeon).", "r²SCAN DFPT electron–phonon coupling with its ground state, Boltzmann resistivity and Eliashberg equations (12 atoms, 72 k-points, 9-point q-mesh, 1,944-point fine k- and q-mesh): 96 min on 60 vCPUs (Intel Xeon).", "Together these used 96 vCPU-hours."]}}